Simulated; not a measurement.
{"material": "amorphous Si₉₃H₇ at 2.188 g/cm³", "family": "covalent amorphous films", "design": {"base": "Si", "second": "H", "second_percent": 7, "third": null, "third_percent": 0, "fourth": null, "fourth_percent": 0, "packing": 95}, "nominal_atomic_percent": {"H": 7.0, "Si": 93.0}, "method": "One cell of this glass, which learned potentials quenched from the melt and DFT then relaxed. One cell's values scatter about the glass's. Springs hindered gas molecules from forming while it was hot, and where there is Si they also hinder any O from bonding to C or H. The density is an input. So fast a quench leaves far more dangling bonds than a real film has, and the composition may really crystallise or unmix. VASP then calculated the cells in r²SCAN+rVV10 at one k-point, without spin. A cell counts as relaxed if no force is over 0.15 eV/Å. A learned potential proposes how the ions follow a strain or a field, and directions in which it slides are pinned. That can leave one cell's modulus a fifth too high. The moduli are Voigt's averages, an upper bound. Neighbours are counted within 0.4 Å of the sum of their covalent radii but not across four-membered rings, and their means are over the atoms other than hydrogen. The mean bond length averages each kind of bond's median, and leaves out bonds to hydrogen. The formation energy is from the elements' crystals and molecules, whose runs had their own cutoff and k-meshes, with no correction. The electrons' responses are plain r²SCAN's. The spectrum is of independent electrons on a finer mesh, with the empty bands raised by HSE06's shift. The index is at 633 nm, from ε∞ in a finite field, with that spectrum's dispersion. A defect's absorption can pull a cell's index below √ε∞.", "check_against_measurements": {"summary": "Against measurements on deposited films, at their measured densities, this method's mean error, and its root-mean-square error in a change, were: Young's modulus 15% high and 31% (9 cases, and 4 with no value); index 31% high and 76% (10 cases, and 7 with no value); dielectric constant κ 4% low and 23% (13 cases, and 1 with no value). Over amorphous materials of all sorts, they were 1% high and 2% for 50 bond lengths, and 1% high and 13% for 53 coordination numbers. The index did no better than predicting no change. No formation energy or thermal conductivity was compared.", "properties": {"Young's modulus": {"bar": "missed, with an error in a change of 31%, against a bar of 22% and 143% for predicting no change", "least_change_taken_as_resolved": "37%"}, "dielectric constant κ": {"bar": "missed, with an error in a change of 23%, against a bar of 15% and 40% for predicting no change", "least_change_taken_as_resolved": "27%"}, "mean bond length": {"bar": "missed, with an error in a change of 2.7% among films, against a bar of 2% and 22% for predicting no change", "least_change_taken_as_resolved": "4%"}, "mean coordination number": {"bar": "missed, with an error in a change of 13% (15% among films), against a bar of 10% and 69% for predicting no change", "least_change_taken_as_resolved": "17%"}}, "failed": {"refractive index": "an error in a change of 76%, against a bar of 3.5% and 18% for predicting no change"}}, "atoms_in_the_cell": {"H": 8, "Si": 99}, "density_g_per_cm3": 2.188, "youngs_modulus_gpa": 104.718, "mean_coordination": 3.96, "mean_bond_length_angstrom": 2.369, "formation_energy_ev_per_atom": 0.263, "pressure_gpa": -1.643, "bulk_modulus_gpa": 63.771, "shear_modulus_gpa": 42.696, "hse06_gap_between_levels_at_gamma_ev": 0.315, "failures": ["It gave no response to a field. Its gap in r²SCAN is under 0.25 eV, which is too narrow for a finite field."], "structure_from_the_learned_potential": {"cubic_cell_side_angstrom": 12.839, "positions_angstrom": {"H": [[3.56, 6.108, 6.678], [4.506, 5.876, 8.639], [9.606, 7.757, 9.337], [7.081, 5.206, 12.203], [9.536, 6.376, 7.526], [0.2, 5.787, 9.743], [4.615, 7.645, 10.615], [8.564, 4.647, 8.438]], "Si": [[10.82, 11.908, 4.553], [2.501, 5.724, 11.869], [12.49, 0.63, 1.679], [2.286, 11.692, 6.207], [7.236, 4.546, 4.585], [2.088, 2.297, 7.282], [9.742, 1.066, 9.022], [10.509, 2.334, 7.023], [10.955, 6.34, 7.959], [8.468, 3.482, 1.462], [1.823, 8.012, 1.773], [1.413, 5.535, 4.542], [7.35, 4.126, 11.202], [0.288, 12.086, 7.595], [4.363, 11.778, 7.296], [12.03, 7.593, 11.684], [12.127, 0.531, 12.169], [12.423, 4.478, 0.833], [6.866, 1.266, 5.403], [8.55, 8.678, 11.968], [0.017, 9.506, 10.477], [5.234, 9.817, 12.595], [3.869, 2.441, 9.966], [2.079, 6.05, 6.732], [11.879, 0.575, 6.074], [2.095, 9.139, 9.341], [9.027, 11.336, 11.615], [2.979, 0.285, 10.317], [7.687, 9.901, 2.554], [1.289, 11.823, 2.47], [8.279, 11.107, 7.926], [2.419, 0.095, 4.231], [9.178, 11.47, 1.284], [3.131, 0.058, 12.672], [1.091, 0.94, 9.037], [12.549, 11.031, 12.272], [7.461, 5.303, 9.194], [9.878, 0.929, 11.425], [8.74, 2.735, 5.356], [6.518, 2.302, 1.632], [9.923, 6.652, 2.423], [6.894, 11.901, 4.741], [5.617, 11.075, 2.944], [5.656, 10.328, 10.323], [10.35, 0.346, 2.624], [3.656, 11.039, 9.388], [5.958, 6.703, 1.785], [2.922, 6.343, 2.926], [8.897, 11.075, 5.605], [4.392, 2.855, 7.768], [8.233, 7.578, 9.896], [4.668, 3.36, 0.675], [9.759, 2.598, 3.19], [11.912, 5.569, 4.766], [11.554, 9.818, 3.532], [1.989, 3.842, 10.399], [11.073, 10.101, 1.204], [10.069, 11.513, 9.329], [2.219, 9.566, 5.28], [6.899, 8.342, 6.467], [11.087, 4.59, 2.777], [0.98, 1.612, 5.291], [4.874, 7.198, 3.871], [0.807, 2.713, 1.743], [7.03, 12.201, 10.814], [7.863, 5.505, 2.477], [1.392, 8.26, 7.118], [3.038, 9.086, 0.051], [11.838, 10.256, 8.5], [5.093, 11.919, 0.74], [1.2, 4.305, 8.044], [0.967, 9.641, 3.32], [7.101, 9.183, 8.679], [6.385, 0.745, 12.617], [6.901, 8.58, 0.756], [11.851, 4.403, 6.969], [5.826, 2.611, 3.862], [4.356, 9.461, 4.246], [0.686, 6.513, 0.286], [1.556, 3.321, 3.885], [3.15, 7.748, 10.909], [8.556, 8.919, 4.81], [5.692, 0.976, 7.393], [5.541, 2.671, 11.52], [9.279, 3.122, 12.12], [5.642, 10.297, 5.976], [3.543, 2.045, 3.521], [11.827, 8.362, 6.978], [0.176, 2.299, 10.806], [10.684, 7.828, 4.541], [7.493, 0.341, 8.748], [11.606, 5.907, 10.185], [6.018, 6.223, 5.784], [11.41, 3.952, 11.525], [5.463, 5.079, 7.821], [1.841, 11.089, 0.318], [2.938, 1.935, 1.209], [10.355, 8.006, 0.419], [4.008, 5.533, 0.95]]}}, "structure_relaxed_by_dft": {"cubic_cell_side_angstrom": 12.839, "positions_angstrom": {"H": [[3.579, 6.046, 6.681], [4.508, 5.899, 8.672], [9.623, 7.764, 9.347], [7.083, 5.245, 12.214], [9.529, 6.386, 7.524], [0.233, 5.792, 9.761], [4.651, 7.636, 10.618], [8.585, 4.635, 8.435]], "Si": [[10.836, 11.9, 4.547], [2.51, 5.715, 11.862], [12.505, 0.626, 1.695], [2.279, 11.69, 6.197], [7.234, 4.539, 4.578], [2.104, 2.288, 7.27], [9.739, 1.057, 9.042], [10.503, 2.308, 7.021], [10.951, 6.313, 7.957], [8.479, 3.467, 1.485], [1.829, 8.011, 1.775], [1.425, 5.555, 4.562], [7.348, 4.155, 11.213], [0.299, 12.077, 7.586], [4.346, 11.796, 7.307], [12.036, 7.59, 11.685], [12.134, 0.525, 12.183], [12.413, 4.48, 0.813], [6.849, 1.277, 5.422], [8.557, 8.629, 11.971], [0.02, 9.504, 10.477], [5.231, 9.833, 12.595], [3.873, 2.455, 9.932], [2.095, 6.024, 6.755], [11.884, 0.572, 6.065], [2.094, 9.129, 9.348], [9.001, 11.313, 11.624], [3.001, 0.3, 10.317], [7.657, 9.898, 2.554], [1.31, 11.824, 2.47], [8.275, 11.11, 7.901], [2.443, 0.09, 4.229], [9.163, 11.457, 1.318], [3.116, 0.068, 12.667], [1.099, 0.931, 9.036], [12.539, 11.032, 12.275], [7.479, 5.303, 9.189], [9.89, 0.949, 11.466], [8.729, 2.729, 5.361], [6.512, 2.304, 1.63], [9.915, 6.617, 2.422], [6.879, 11.919, 4.778], [5.603, 11.108, 2.964], [5.645, 10.331, 10.315], [10.353, 0.341, 2.617], [3.636, 11.038, 9.4], [5.952, 6.703, 1.761], [2.93, 6.346, 2.94], [8.904, 11.09, 5.583], [4.391, 2.88, 7.736], [8.243, 7.563, 9.883], [4.667, 3.362, 0.65], [9.772, 2.579, 3.207], [11.929, 5.553, 4.763], [11.569, 9.814, 3.538], [1.98, 3.83, 10.396], [11.062, 10.102, 1.208], [10.068, 11.508, 9.301], [2.219, 9.547, 5.285], [6.88, 8.355, 6.445], [11.093, 4.571, 2.783], [0.989, 1.613, 5.278], [4.892, 7.22, 3.859], [0.806, 2.728, 1.733], [7.022, 12.206, 10.824], [7.848, 5.503, 2.466], [1.415, 8.232, 7.119], [3.031, 9.082, 0.036], [11.834, 10.256, 8.488], [5.082, 11.936, 0.744], [1.195, 4.281, 8.045], [0.978, 9.641, 3.322], [7.103, 9.186, 8.668], [6.332, 0.784, 12.582], [6.889, 8.584, 0.748], [11.852, 4.382, 6.966], [5.815, 2.615, 3.868], [4.355, 9.47, 4.247], [0.698, 6.515, 0.281], [1.534, 3.343, 3.889], [3.179, 7.743, 10.901], [8.55, 8.926, 4.797], [5.679, 0.992, 7.412], [5.526, 2.715, 11.476], [9.266, 3.131, 12.139], [5.624, 10.324, 5.982], [3.53, 2.068, 3.525], [11.838, 8.341, 6.978], [0.17, 2.284, 10.805], [10.692, 7.847, 4.586], [7.479, 0.328, 8.75], [11.624, 5.899, 10.176], [6.007, 6.224, 5.779], [11.395, 3.943, 11.506], [5.455, 5.101, 7.831], [1.841, 11.093, 0.315], [2.934, 1.943, 1.207], [10.367, 7.995, 0.429], [3.998, 5.526, 0.964]]}}, "run_times": ["melt and quenches on learned NEPs in LAMMPS, and an anneal on PET-MAD-S 1.6, 6 runs (102 to 108 atoms): 2,590 to 4,392 s each on 4 vCPUs (AMD EPYC, Intel Xeon).", "r²SCAN+rVV10 relaxation in VASP, 6 runs (102 to 108 atoms): 174 to 892 s each on 16 vCPUs (AMD EPYC, Intel Xeon).", "r²SCAN response to a field in VASP, 2 runs (102 to 107 atoms): 1,300 to 2,084 s each on 16 vCPUs (AMD EPYC).", "r²SCAN+rVV10 force constants in VASP, 2 runs (102 to 107 atoms): 439 to 593 s each on 16 vCPUs (AMD EPYC).", "r²SCAN+rVV10 elastic constants in VASP, 6 runs (102 to 108 atoms): 451 to 794 s each on 16 vCPUs (AMD EPYC).", "HSE06 levels in VASP, 4 runs (102 to 107 atoms): 79 to 110 s each on 16 vCPUs (AMD EPYC, Intel Xeon).", "r²SCAN optical spectrum in VASP, 4 runs (102 to 107 atoms): 356 to 578 s each on 16 vCPUs (AMD EPYC).", "r²SCAN response to a field in VASP, with no result, 2 runs: 47 to 57 s each on 16 vCPUs (AMD EPYC)."]}